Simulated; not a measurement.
{"formula": "BaSn5", "space_group": "P6/mmm", "property": "sound speeds, the Debye temperature, and rough estimates of the thermal conductivity", "method": {"name": "Christoffel's equation for sound, starting from the crystal as relaxed in PBEsol", "program": "dft", "run_in": "PBEsol", "by_quantity": ["Debye temperature, longitudinal speed of sound, transverse speed of sound: PBEsol, from the elastic constants"], "in_general": "The elastic constants, from strained cells in the ground state's own method, give the speeds and the Debye temperature. Cahill's model gives the conductivity of a glass, and Slack's formula a rough one for the crystal, with no scattering calculated and the anharmonicity guessed from Poisson's ratio. In our test on 51 measured crystals, with r²SCAN's elastic constants, Slack's was typically off by a factor of 2.6, either way. The ground state's own program gives the stresses. Our own scripts fit the elastic constants to them, and apply the published formulas."}, "structure": {"cell": {"a": 5.331, "c": 7.057}, "sites": [["Ba", "1a", 0, 0, 0], ["Sn", "1b", 0, 0, 0.5], ["Sn", "4h", "1/3", "2/3", 0.2895]], "relaxed_in": "PBEsol", "starting_structure": "a calculated one from the Materials Project"}, "values": {"longitudinal_sound_speed_of_a_polycrystal_in_km/s": 3.09, "shear_sound_speed_of_a_polycrystal_in_km/s": 1.62, "Debye_mean_of_the_sound_speeds_in_km/s": 1.79, "highest_sound_speed_in_any_direction_in_km/s": 3.29, "lowest_sound_speed_in_any_direction_in_km/s": 1.3, "acoustic_impedance_of_a_polycrystal_in_MRayl": 21.6, "Debye_temperature_from_the_elastic_constants_in_K": 174, "least_lattice_thermal_conductivity_at_300_K_by_Cahill's_model_in_W/(m_K)": 0.36, "lattice_thermal_conductivity_at_300_K_by_Slack's_formula_in_W/(m_K)": null}, "notes_on_the_results": {"notes": ["Sound, from the elastic constants by the DFT code's PBEsol: in a polycrystal 3.09 km/s lengthwise and 1.62 in shear, from a bulk modulus of 42.5 GPa, a shear modulus of 18.3 GPa and a density of 6.99 g/cm³. Its acoustic impedance is 21.6 MRayl.", "The three waves' speeds in km/s are 3.29, 1.79 and 1.30 along a; 3.02, 1.79 and 1.79 along c. Over all directions they range from 1.30 to 3.29.", "Debye temperature: 174 K, from a mean speed of 1.79 km/s, which is over the single crystal's directions and weights the slowest waves most.", "Cahill's model gives 0.36 W/(m K) at 300 K for the conductivity that its lattice would have as a glass, which is roughly the least that it could have.", "In PBEsol it is a metal, whose electrons carry and scatter heat, so Slack's estimate is left out."]}, "run_times": {"this_calculation": ["PBEsol relaxation in a fixed cell for the elastic constants, 4 runs (6 atoms, 1,690 k-points): from 11 s to 73 s (both of those: 4 steps) on 16 vCPUs, summing to 2.7 min."]}}